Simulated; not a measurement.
{"formula": "K4HgNp3O12", "space_group": "Im-3m", "property": "effective masses", "method": {"name": "r²SCAN without spin–orbit coupling or phonons, as the bare bands' conductivity masses, averaged over each edge's carriers at 300 K", "program": "The DFT code and BoltzTraP2 26.3.1"}, "notes": ["The distance to the next band is the least at one k-point, among the states within 0.1 eV of the edge.", "The moments are held in their order, which a real crystal may have lost at 300 K. Another order, even of nearly the same energy, can halve or double a heavy mass.", "Values are capped at 50 mₑ. A heavier mass is only rough, and the interpolation's noise can make it far too light.", "The calculated cell is nearly 8 copies of a smaller one. That folds the bands, so the next band can be the same one, brought from another wavevector.", "In reality an actinide's 5f bands are much changed by spin–orbit coupling and by correlation, which are left out, so the figures for any edge that is made of them are only a rough guide.", "The remaining notes are on the crystal's structure and ground state.", "A partly filled 5f shell has several states in r²SCAN, and a calculation can end in one that is up to 0.1 eV per atom above the lowest, with another gap and another ranking of the magnetic orders.", "The ground state's moments on neptunium are the spins alone, without the orbital moments that spin–orbit coupling brings. The real moments on neptunium, and their order, may be quite different, or they may vanish.", "r²SCAN puts the filled 5f levels of neptunium too high and the empty ones too low, so the real gap may be much wider than r²SCAN's, as it was by 1.5 to 2 eV in our tests of three dioxides.", "With spin–orbit coupling a gap in r²SCAN is usually too narrow, so it needn't be nearer the real one than the gap without.", "r²SCAN can choose the wrong magnetic order, or give one to a crystal that really has none."], "caution": "Some of these results are doubtful; see the notes after them.", "structure": {"cell": {"a": 8.542}, "sites": [["K", "8c", 0.25, 0.25, 0.25], ["Hg", "2a", 0, 0, 0], ["Np", "6b", 0, 0.5, 0.5], ["O", "12d", 0.25, 0, 0.5], ["O", "12e", 0.2747, 0, 0]], "relaxed_in": "r²SCAN", "starting_structure": "a calculated one from the Alexandria database"}, "values": {"electron_mass_mₑ": 0.86, "electron_density_of_states_mass_mₑ": 0.84, "effective_density_of_conduction_states_at_300_K_per_cm3": 1.9e+19, "distance_to_the_next_conduction_band_of_its_spin_eV": 0.23, "hole_mass_mₑ": "over 50", "hole_density_of_states_mass_mₑ": 50, "effective_density_of_valence_states_at_300_K_per_cm3": 8.8e+21, "distance_to_the_next_valence_band_of_its_spin_eV": 0.0}, "ground_state": {"method": "r²SCAN", "program": "dft", "energy_above_hull_meV_per_atom": 7, "magnetic_order": "antiferromagnetic"}, "notes_on_the_results": {"notes": ["Holes: 6200 mₑ in all directions. Their density-of-states mass, with all bands and valleys, is 49.6 mₑ. Three bands of one spin meet at the edge, to within 5 meV.", "The gap of these bands, 1.60 eV, is well under HSE06's, 2.68, so their edges may be other states than the real ones, or have other shapes.", "The remaining notes are on the crystal's structure and ground state.", "The ground state's band edges weren't searched for again with spin–orbit coupling, so its gap with that may be too wide."], "on_the_method": {"known_error": "We have no test on magnets or on bands as narrow as its holes', whose masses depend strongly on the functional, and whose real carriers often hop as small polarons."}}, "run_times": {"this_property": ["r²SCAN single point with band energies, 8 runs (40 atoms, 54 k-points, spin-polarised): from 33 s (bands at 10 k-points) to 5.8 min (bands at 160 k-points) on 16 vCPUs (Intel Xeon), summing to 25 min.", "BoltzTraP2, band interpolation and Boltzmann transport (40 atoms, 28 bands, 77 irreducible k-points): 5 s on 4 vCPUs (AMD EPYC).", "Together these used 6.6 vCPU-hours."]}}